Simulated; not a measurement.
{"formula": "Dy2O3", "space_group": "Ia-3", "property": "point defect", "of": {"defect": "Cl on O's site"}, "method": {"name": "HSE06 supercell at one k-point, with the atoms relaxed from where r²SCAN left them after a search in PBEsol, and corrected for its size, with r²SCAN's changes of energy in a larger supercell of 160 atoms", "program": "VASP 6.6.1, with our DFT code for the band gap and the permittivities, and pydefect 0.10.1 for the correction", "known_error": "Twenty donors' levels were 0.13 eV from measured ones on average, but the eight deeper than 0.1 eV were 0.3 off and the worst 1.2; those tests had no larger supercell and no relaxation in the hybrid."}, "notes": ["Only the nearest neighbours are listed, so longer bonds may be left out.", "The remaining notes are on the crystal's structure and ground state.", "Dy is calculated as trivalent, with its 4f electrons held in the core, so their moment and levels are left out. Its PAW file is pslibrary's, regenerated with an added f projector that was set by agreement with VASP.", "The gap in r²SCAN is usually too narrow, but the 4f levels that are left out, above all Pr's and Tb's, can really lie inside a wide gap, and make the real one narrower still."], "caution": "Some of these results are doubtful; see the notes after them.", "structure": {"cell": {"a": 10.598}, "sites": [["Dy", "8a", 0, 0, 0], ["Dy", "24d", 0.2825, 0, 0.25], ["O", "48e", 0.0986, 0.141, 0.6295]], "relaxed_in": "r²SCAN", "starting_structure": "a calculated one from the Materials Project"}, "values": {"host_band_gap_eV": 5.48, "stable_charges": [1, 0, -1], "further_charges_may_be_stable": true, "transition_levels": [{"charges": "+1/0", "above_valence_band_eV": 4.79, "below_conduction_band_eV": 0.69}, {"charges": "0/-1", "above_valence_band_eV": 5.46, "below_conduction_band_eV": 0.02}], "capture_of_a_carrier": {"charge_before": 0, "captures": "hole", "zero_phonon_line_eV": 4.79, "relaxation_energy_eV": 1.15, "mean_phonon_energy_meV": 48, "huang_rhys_factor": 23.7, "classical_barrier_to_nonradiative_capture_eV": 2.89, "emission_peak_if_radiative_eV": 3.65, "emission_width_at_300_K_eV": 0.65}}, "ground_state": {"method": "r²SCAN", "program": "our DFT code", "energy_above_hull_meV_per_atom": 0, "magnetic_order_without_4f_moments": "none"}, "notes_on_the_results": {"notes": ["Charges from +1 to −1 were calculated, in a supercell of 80 atoms whose images lie 10.6 Å apart. There, at one mean-value k-point, away from Γ, VASP relaxed 13 defect structures with PBEsol, and then, with r²SCAN, the best at each charge that the defect held. A relaxation stops, often at its first step in the second functional, once it is predicted to gain under 4 meV more in the first or 8 meV in the second, and that gain is counted. One that runs out of steps may have up to 50 meV left. The size correction (after Kumagai and Oba) uses a static permittivity of 12.8.", "VASP then relaxed the perfect cell and four of the defect's structures in HSE06, on the same lattice. The perfect cell's atoms moved by up to 0.01 Å, which gained 0.01 eV, and the defect's structures were given the same moves beforehand. The valence-band top is the perfect cell's highest level, moved by r²SCAN's step from its k-point to the true top, and the gap of 5.5 eV is HSE06's by our DFT code. The 4f electrons of Dy are held in the core, so any band edge, level or trapping that they would bring is left out.", "With r²SCAN, VASP also relaxed the states that are stable or nearly so in a larger supercell, of 160 atoms whose images lie 15.0 Å apart, and corrected them likewise. That changed their energies by −0.02 eV at +1, −0.05 eV at 0 and +0.07 eV at −1. HSE06 wasn't run in that cell, and its energies at those charges are given the same changes.", "As the Fermi level rises through the gap, the defect's charge goes from +1 to 0, then −1. (+1/0) lies 4.79 eV above the valence-band top and 0.69 eV below the conduction-band bottom. (0/−1) lies 5.46 eV above the valence-band top and 0.02 eV below the conduction-band bottom.", "Counting from the valence-band top, the study from r²SCAN's energies, in the same gap, has (+1/0) at 4.66 eV. That study's energy at a charge of 0 isn't plain r²SCAN's, whose self-interaction tends to spread a carrier. The trapped electron's energy is taken from its orbital, as calculated in the same structure without that carrier. Not all of that study's levels are settled.", "At a charge of +1, it has 4 Dy at 2.52 to 2.77 Å and 3 O at 2.87 to 3.05 Å, where O had 4 Dy at 2.25 to 2.33 Å and 2 O at 2.92 Å, and lies 0.3 Å off the site. At a charge of 0, with one unpaired electron and 68% of the atoms' spin on three Dy, it has 4 Dy at 2.53 to 2.76 Å and 4 O at 2.88 to 3.07 Å, where O had 4 Dy at 2.25 to 2.33 Å and 3 O at 2.91 Å, and lies 0.4 Å off the site. At a charge of −1, it has 4 Dy at 2.52 to 2.75 Å and 3 O at 2.89 to 3.05 Å, where O had 4 Dy at 2.25 to 2.33 Å and 2 O at 2.92 Å, and lies 0.3 Å off the site.", "The defect's own relaxation in HSE06 gained 0.01 eV at +1, 0.01 eV at 0 and 0.02 eV at −1. With self-interaction taken out, the study in r²SCAN traps an electron 0.82 eV from the conduction-band bottom, at a charge of 0. Methods can differ by half an eV or more on such a carrier, even on one structure.", "At a charge of 0 the defect can capture a hole from the valence-band top, which frees 4.79 eV. The atoms then move, by 3.5 amu^½ Å in mass-weighted distance, and give 1.15 eV to phonons, so the emission peaks at 3.65 eV. Of that relaxation, 0.22 eV is the correction for the cell's size, mostly for the ions' polarisation beyond it. The motion and its forces are only those within the cell. By the forces that set off that motion, the phonons' mean energy is 48 meV, and so the Huang–Rhys factor is 24. That makes the band 0.56 eV wide at half its height in the cold, and 0.65 eV at 300 K. The two states' parabolas cross 2.9 eV up, which is the classical barrier to capture without light. Any error in HSE06's gap passes into these energies. Stiff modes rule the phonons' mean energy, so the Huang–Rhys factor is a lower bound. In our one test, HSE06 put the emission of C in GaN 0.6 eV too low.", "No starting structure put a second electron into the first one's distortion, so a state with two may lie lower than any here, which would deepen its level or add one.", "The level (0/−1) lies so near the conduction-band bottom that the charge −1 may not be stable. HSE06 often makes so wide a gap too narrow, by a few tenths of an eV or, in the widest, by over 2 eV, so levels may lie further from one edge or both than is given, and one just inside the true gap may be missed.", "The remaining notes are on the crystal's structure and ground state.", "Only estimates put some other structures of this formula higher, so one may still be lower. They rest partly on a stored DFT result in VASP's r²SCAN+rVV10, shifted by a fit to the scale of our DFT code's r²SCAN, and partly on a structure that a learned potential relaxed, and DFT didn't."]}, "run_times": {"this_property": ["Our DFT code, r²SCAN single point (40 atoms, 3×3×3 k-mesh): 10 s on 4 vCPUs (AMD EPYC).", "Our DFT code, HSE06 single point with band energies (40 atoms, 2×2×2 k-mesh, bands at 2 k-points): 2.6 min on 16 vCPUs (AMD EPYC).", "Our DFT code, r²SCAN single point with band energies (40 atoms, 32 k-points, bands at 4 k-points): 18 s on 4 vCPUs (AMD EPYC).", "Our DFT code, r²SCAN DFPT Γ-point phonons, permittivity and Born charges with their ground state (40 atoms, 3×3×3 k-mesh): 9.3 min on 16 vCPUs (AMD EPYC).", "pydefect, finite-size charge corrections, 25 runs: 2 to 6 s each on 4 vCPUs, summing to 63 s.", "Its runs, timed or not, include those on the perfect crystal, and the semilocal search for the defect's structures."]}}